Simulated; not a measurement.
{"formula": "K4Si23", "space_group": "Pm-3n", "property": "relaxed structure and ground state", "method": {"name": "SCAN", "program": "VASP 6.6.1", "in_general": "The crystal is relaxed with density functional theory in VASP, a plane-wave PAW code, using SCAN, a meta-GGA functional, with spin. DFT starts from a learned potential's guess (PET-MAD or PET-OMat) where that lies near the starting structure, and from the starting structure too where the guess goes far. A few collinear magnetic orders are tried wherever a moment survives, and the relaxation keeps the starting symmetry unless such an order lowers it. All this is at 0 K, for perfectly ordered crystals, without zero-point energy, spin–orbit coupling, a Hubbard U or long-range dispersion forces. VASP gives the energies, forces and stresses, and our own optimiser moves the atoms and the cell, with the stress corrected for the finite cutoff."}, "structure": {"cell": {"a": 10.252}, "sites": [["K", "2a", 0, 0, 0], ["K", "6c", 0.25, 0, 0.5], ["Si", "6d", 0.25, 0.5, 0], ["Si", "16i", 0.1849, 0.1849, 0.1849], ["Si", "24k", 0, 0.1184, 0.3066]], "relaxed_in": "SCAN", "starting_structure": "a calculated one from the Materials Project", "before_relaxation": {"space_group": "Pm-3n", "cell": {"a": 10.285}, "sites": [["K", "2a", 0, 0, 0], ["K", "6c", 0.25, 0, 0.5], ["Si", "6d", 0.25, 0.5, 0], ["Si", "16i", 0.185, 0.185, 0.185], ["Si", "24k", 0, 0.1184, 0.3066]]}}, "values": {"volume_Å3_per_atom": 19.96, "density_g_per_cm3": 2.47, "formation_energy_eV_per_atom": -0.02, "band_gap_eV": 0.0, "magnetic_order": "none"}, "notes_on_the_results": {"notes": ["Relaxed K₄Si₂₃: space group Pm-3n, 54 atoms in the primitive cell, 19.96 Å³ per atom, 2.47 g/cm³", "Neighbours: K1 has 20 Si (8 at 3.28 and 12 at 3.37 Å). K2 has 24 Si at 3.46 to 3.95 Å. Si1 has 4 Si at 2.40 Å and 4 K at 3.62 Å. Si2 has 4 Si (1 at 2.31 and 3 at 2.37 Å) and 4 K (1 at 3.28 and 3 at 3.80 Å) [12 more Si at 3.79 to 3.85 Å]. Si3 has 4 Si (2 at 2.37, 1 at 2.40 and 1 at 2.43 Å) and 4 K (1 at 3.37, 2 at 3.46 and 1 at 3.95 Å) [10 more Si at 3.81 to 3.89 Å].", "Formation energy: −0.020 eV per atom, from bcc K (space group Im-3m) and Si (space group Fd-3m).", "Magnetism: no moments survive from a start with parallel spins.", "Band gap (SCAN): none, so it is a metal. Its Fermi level lies about 0.7 eV above a gap of about 1.4 eV, with 8 electrons between them for every 54 atoms. The density of states at the Fermi level, averaged over about 0.1 eV, is 0.29 per eV per atom."]}, "run_times": {"this_calculation": ["The learned potential PET-MAD, first guess at the structure, which DFT may not use (54 atoms): 16 s on 4 vCPUs (Intel Xeon).", "VASP, SCAN single point (54 atoms, 4 k-points, spin-polarised, light settings): 13 min on 4 vCPUs (AMD EPYC).", "VASP, SCAN single point (54 atoms, 54 k-points): 8.3 min on 16 vCPUs (AMD EPYC).", "The learned potential PET-OMat, finite-difference Hessian to precondition DFT's relaxation (54 atoms): 12 s on 4 vCPUs (Intel Xeon).", "VASP, SCAN relaxation (54 atoms, 3×3×3 k-mesh, 3 steps): 11 min on 16 vCPUs (AMD EPYC).", "VASP, SCAN single point with band energies (54 atoms, 54 k-points, bands at 26 k-points): 21 min on 16 vCPUs (AMD EPYC).", "Together these used 12 vCPU-hours."]}}